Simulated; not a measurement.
{"formula": "SrZnOSe", "space_group": "P6_3mc", "property": "band gap under pressure", "method": {"name": "r²SCAN, from cells of slightly less and more volume with the shape and atoms relaxed, at 0 K", "program": "dft", "known_error": "In our tests of r²SCAN on nine mostly stiff crystals without moments, the gap's dE/d ln V was on average 1.0 eV from the measured one and its dE/dP 7 meV per GPa, though a soft crystal's error per GPa can be many times that."}, "notes": ["The remaining notes are on the crystal's structure and ground state.", "The gap in r²SCAN is typically 20 to 30% too narrow, by our tests."], "structure": {"cell": {"a": 4.019, "c": 11.812}, "sites": [["Sr", "2b", "1/3", "2/3", 0], ["Zn", "2a", 0, 0, 0.2188], ["O", "2a", 0, 0, 0.059], ["Se", "2b", "1/3", "2/3", 0.298]], "relaxed_in": "r²SCAN", "starting_structure": "a calculated one, made by putting other elements into a structure from the Materials Project or the Crystallography Open Database and relaxing it with the learned potential PET-OMat"}, "values": {"gap_slope_with_pressure_meV_per_GPa": 66.7, "gap_slope_with_log_volume_eV": -4.12, "least_direct_gap_slope_with_log_volume_eV": -4.12, "hydrostatic_bulk_modulus_GPa": 61.8}, "ground_state": {"method": "r²SCAN", "program": "dft", "energy_above_hull_meV_per_atom": 0, "band_gap_eV": 2.64, "magnetic_order": "none"}, "notes_on_the_results": {"notes": ["With 2% less and more volume (steps of 0.02 in ln V), and the shape and atoms relaxed, the pressure changes by +1.29 and −1.18 GPa, which is a bulk modulus of 61.8 GPa. Each 1% of volume changes a by 0.27% and c by 0.47%.", "The r²SCAN gap changes by +83 meV when squeezed and by −82 meV when stretched, so dE/d ln V is −4.12 eV and dE/dP is 66.7 meV per GPa.", "The gap stays direct, so the least direct gap has nearly the same slope."]}, "run_times": {"this_property": ["r²SCAN relaxation in a fixed cell, 5 runs (8 atoms, 324 k-points): from 17 s (1 step) to 51 s (5 steps) on 4 vCPUs (AMD EPYC), summing to 2.7 min.", "r²SCAN single point with band energies, 3 runs (8 atoms, 72 k-points): from 16 s to 17 s (both of those: bands at 40 k-points) on 4 vCPUs (AMD EPYC), summing to 50 s.", "Together these used 14 vCPU-minutes."]}}